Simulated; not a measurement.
{"formula": "Sc2NiRu5B2", "space_group": "P4/mbm", "property": "orbital make-up of the electronic states", "method": {"name": "r²SCAN, with Löwdin's projections of the states", "program": "our DFT code", "known_error": "In our tests on 61 crystals, our DFT code and VASP agreed within 0.05 eV on a centre and 1 point on a share nine times in ten, but another choice of orbitals often changes a share by 10 to 60% of itself, and typically moves a centre by 0.1 eV, or by 0.3 for an early metal's d and 0.7 for a metal's p."}, "notes": ["Our DFT code projects the states on free atoms' orbitals, made orthogonal by Löwdin's method, and our own script averages over energy, so counts and shares are approximate.", "A shell's centre is the mean energy of the middle 80% of its filled states, over all its element's atoms, and its marks are the means around their 10% and 90% points. Its count includes its share of the bonds, so a formally empty shell has one too.", "Energies are from the Fermi level, and states are counted down to −12 eV, or −17 for Sc 3d and B 2p. A shell may have gaps between its marks, so its centre is a mean and needn't be a level. Weight in a distant band can pull a mark far out, and the centre too.", "Densities of states are of both spins, and are converged to about 5%, except beside narrow peaks and in dips. Those at the Fermi level are averaged over about 0.1 eV, so beside a steep edge they take in its tail.", "The rest of the states lies in shells that aren't named, such as most elements' outer s, or in no orbital, as between the atoms. Most metals' empty p shells aren't projected on, so their neighbours' counts and shares take in part of that weight.", "The d shell of Sc is wide enough to take in part of the neighbours' states, so its weight in the filled states and at the Fermi level can be too high."], "structure": {"cell": {"a": 9.188, "c": 3.015}, "sites": [["Sc", "4g", 0.1742, 0.6742, 0], ["Ni", "2a", 0, 0, 0], ["Ru", "2c", 0, 0.5, 0.5], ["Ru", "8j", 0.0718, 0.2111, 0.5], ["B", "4g", 0.3743, 0.8743, 0]], "relaxed_in": "r²SCAN", "starting_structure": "a calculated one from the Alexandria database"}, "values": {"filled_shells": {"Sc 3d": {"electrons_per_atom": 1.8, "centre_eV": -2.35, "lower_mark_eV": -5.2, "upper_mark_eV": -0.6}, "Ni 3d": {"electrons_per_atom": 8.7, "centre_eV": -2.06, "lower_mark_eV": -3.7, "upper_mark_eV": -0.6}, "Ru 4d": {"electrons_per_atom": 7.3, "centre_eV": -2.57, "lower_mark_eV": -5.1, "upper_mark_eV": -0.6}, "B 2p": {"electrons_per_atom": 2.4, "centre_eV": -4.03, "lower_mark_eV": -5.8, "upper_mark_eV": -1.3}}, "states_at_the_fermi_level_per_eV_per_atom": 0.82, "mean_states_per_eV_per_atom_in_ranges_from_the_fermi_level": {"−1.5 to 0 eV": 1.15, "−0.3 to 0 eV": 0.83, "0 to 0.3 eV": 0.73, "0 to 1.5 eV": 0.53}, "shares_at_the_fermi_level_percent": {"Ru 4d": 68, "Ni 3d": 12, "Sc 3d": 7, "B 2p": 5, "the rest": 8}, "states_at_the_fermi_level_per_eV_per_atom_of_its_element": {"Sc 3d": 0.29, "Ni 3d": 0.97, "Ru 4d": 1.11, "B 2p": 0.2}}, "ground_state": {"method": "r²SCAN", "program": "our DFT code", "energy_above_hull_meV_per_atom": 50, "magnetic_order": "none"}, "notes_on_the_results": {"notes": ["Within 1.5 eV of the Fermi level the density of states, per eV and atom and averaged over about 0.1 eV, is highest (1.46) at −0.90 eV. Within 1.5 eV of the Fermi level it is lowest (0.37) at the upper end of that range."]}, "run_times": {"this_property": ["Our DFT code, r²SCAN single point with density of states (20 atoms, 192 k-points, 1,078-point k-mesh for the density of states): 59 s on 16 vCPUs (Intel Xeon)."]}}